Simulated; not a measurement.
{"formula": "C5H11NO2", "space_group": "Pnma", "property": "relaxed structure and formation energy", "method": {"name": "r²SCAN+rVV10", "program": "dft", "known_error": "On molecular and organic crystals with hydrogen in our tests, none with a Hubbard U, it put 14 formation energies 0.1 eV per atom below their measured enthalpies, and made volumes 5% too small, on average. Its competing phases and elements may have used any of our builds. Put on one zero, their energies agreed within 0.13 meV per atom in nine of ten, but about one magnetic run in fifty ended in another state."}, "notes": ["A learned potential took the relaxation's first steps, and DFT finished it. No distortion of lower symmetry was looked for, except any that an order of spins or orbitals brings, so the crystal may be unstable against one.", "The hull is built from a list of measured and predicted phases of these elements, in the same method. Most of those were relaxed by a learned potential and then loosely by DFT, which in a few left the potential's cell as it was.", "The formation energy leaves out zero-point energy, which matters with so much hydrogen.", "The cohesive energy is relative to free atoms, and not to free molecules.", "An organic compound can lie far above the hull and still keep, since its bonds change only over high barriers.", "The groups are judged by their atoms' distances, and leave out bonds to metals.", "A label such as C1 counts that element's sites, in the structure's order.", "The formation energy is relative to graphite, H₂ molecules, O₂ molecules and N₂ molecules.", "In a crystal of molecules, the gap in r²SCAN+rVV10 was typically 35 to 45% narrower than by G₀W₀ in our tests."], "structure": {"cell": {"a": 14.448, "b": 6.645, "c": 5.904}, "sites": [["C", "4c", 0.0795, 0.25, 0.0447], ["C", "4c", 0.2289, 0.25, 0.8602], ["C", "4c", 0.2934, 0.25, 0.654], ["C", "8d", 0.0961, 0.0661, 0.6921], ["H", "4c", 0.005, 0.25, 0.0146], ["H", "8d", 0.0208, 0.0707, 0.6836], ["H", "8d", 0.101, 0.1149, 0.1349], ["H", "8d", 0.1207, 0.5654, 0.7847], ["H", "8d", 0.1268, 0.071, 0.5245], ["H", "8d", 0.2435, 0.1168, 0.9616], ["O", "4c", 0.2608, 0.25, 0.4576], ["O", "4c", 0.3775, 0.25, 0.7094], ["N", "4c", 0.126, 0.25, 0.8184]], "relaxed_in": "r²SCAN+rVV10", "before_relaxation": {"source": "a measured one from the Crystallography Open Database", "space_group": "Pnma", "cell": {"a": 14.556, "b": 6.845, "c": 6.118}, "sites": [["C", "4c", 0.0822, 0.25, 0.0339], ["C", "4c", 0.2299, 0.25, 0.8503], ["C", "4c", 0.2934, 0.25, 0.6502], ["C", "8d", 0.0971, 0.0708, 0.6932], ["H", "4c", 0.0171, 0.25, 0.01], ["H", "8d", 0.0309, 0.074, 0.688], ["H", "8d", 0.1022, 0.134, 0.11], ["H", "8d", 0.1191, 0.541, 0.775], ["H", "8d", 0.124, 0.072, 0.545], ["H", "8d", 0.2416, 0.1334, 0.936], ["O", "4c", 0.2603, 0.25, 0.4627], ["O", "4c", 0.3762, 0.25, 0.7029], ["N", "4c", 0.1274, 0.25, 0.8135]]}}, "values": {"formation_energy_eV_per_atom": -0.342, "energy_above_hull_meV_per_atom": 143, "cohesive_energy_eV_per_atom": 4.28, "band_gap_eV": 5.37, "gap_is_direct": true, "least_direct_gap_eV": 5.37, "density_g_per_cm3": 1.37, "volume_Å3_per_atom": 7.46, "magnetic_order": "none", "covalent_groups_of_non_metals_per_formula_unit": {"C5H11NO2": 1}, "dimensions_of_bonding": 0, "is_polar": false, "nearest_neighbours_Å": {"C–H": 1.09, "C–O": 1.25, "C–N": 1.5}, "neighbours": {"C1 and C4": "3 H at 1.09 Å and 1 N at 1.50 Å", "C2": "2 H at 1.09 Å (109° apart), 1 N at 1.51 Å and 1 C at 1.53 Å (N–C–C 118°)", "C3": "2 O at 1.25 and 1.26 Å (127° apart) and 1 C at 1.53 Å", "H1, H2, H3, H4, H5 and H6": "1 C at 1.09 Å", "O1 and O2": "1 C at 1.25 to 1.26 Å", "N": "4 C (3 at 1.50 and 1 at 1.51 Å)"}, "lowest_mixture_of_other_formulas": [{"formula": "NH3·H2O", "space_group": "Pbca", "share_of_atoms": 0.368, "formation_energy_eV_per_atom": -0.675}, {"formula": "CH4", "space_group": "I-43m", "share_of_atoms": 0.263, "formation_energy_eV_per_atom": -0.258, "structure_is_from": "the Materials Project"}, {"formula": "C", "share_of_atoms": 0.21}, {"formula": "H2O", "space_group": "R-3", "share_of_atoms": 0.158, "formation_energy_eV_per_atom": -1.067, "structure_is_from": "the Materials Project"}], "energy_above_that_mixture_meV_per_atom": 143}, "measured": ["Measured at 250 K: a = 14.556 Å, b = 6.845 Å and c = 6.118 Å (Kapustin et al., Physical chemistry chemical physics : PCCP, 2015; COD 7219107). The relaxed volume is 7.0% smaller. In the measured cell, the relaxed fractional coordinates put every atom but H within 0.08 Å of its measured place, and every H within 0.21 Å. A measured place of H is often rough, above all where it was found with X-rays, which hardly see H and put it too near the atom that it is bonded to."], "notes_on_the_results": {"notes": ["Its volume ends 7% smaller than in the measured structure from which it began. The calculation leaves out thermal and zero-point expansion.", "The strongest bonds, judged by their lengths, form separate C₅H₁₁O₂N groups, and the shortest contact between those is H–O at 2.27 Å. Between atoms other than H it is C–O at 3.28 Å.", "Another structure of this formula, a measured one (COD 2005161) in space group P-1, made of separate C₅H₁₁O₂N molecules whose atoms are bonded differently, lies 78 meV per atom below the crystal. That structure has a formation energy of −0.420 eV per atom and 7.2 Å³ per atom, and is listed with 38 atoms in its primitive cell. On its own mesh of k-points, that structure's gap is 5.4 eV in r²SCAN+rVV10.", "No moments survive from a start with parallel spins.", "The band gap is direct, at a point near k = (0, 0.2, 0). The valence bands are as high at a point near k = (0, 0.33, 0), to within 0.01 eV. Here k is in the reciprocal axes of the conventional cell."]}, "run_times": {"relaxation_and_ground_state": ["The learned potential PET-MAD, first guess at the structure, which DFT may not use (76 atoms): 39 s on 4 vCPUs (AMD EPYC).", "r²SCAN+rVV10 single point (76 atoms, 18 k-points, spin-polarised): 22 s on 16 vCPUs (Intel Xeon).", "r²SCAN+rVV10 relaxation, 2 runs (76 atoms): 20 s (80 k-points, 2 steps) and 23 s (18 k-points, 10 steps) on 16 vCPUs (Intel Xeon).", "r²SCAN+rVV10 single point with band energies, 2 runs (76 atoms, 18 k-points): 18 s (bands at 15 k-points) and 23 s (bands at 49 k-points) on 16 vCPUs (Intel Xeon).", "Together these used 31 vCPU-minutes."]}}